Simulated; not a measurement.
{"subject": "Segregation of Ru in place of W to the (211) twin boundary of WSi2 (C11b)", "series": ["Guests in place of W at the (211) twin boundary of WSi2 (C11b), in which the guest changes", "Ru in place of W at the grain boundaries of WSi2 (C11b), in which the boundary changes"], "method": "Plane-wave PAW r²SCAN, at a cutoff of 450 eV, with no spin–orbit coupling, zero-point energy or entropy. The periodic cell has 162 sites and one guest for every 0.85 nm² of the boundary, 8.4 Å from its images. Its size is fixed, and its second boundary, whose atoms are held, is 12.9 Å away. The learned potential PET-MAD proposed forms at the boundary from 29 starts. r²SCAN relaxed 5 of those forms, mostly the likeliest to be lowest. The perfect crystal, in a cell of 81 sites, was searched likewise. Throughout, the perfect crystal included, the guest replaces one W atom. It may prefer another sort of site, which isn't compared here. A guest beside a vacancy wasn't tried, and a large one may lie lower there. Relaxations ran to 0.015 eV/Å, looser than the program's default, on 4 k-points with a Gaussian smearing of 0.25 eV. Each energy is a single point on 27 k-points, at a smearing of 0.15 eV, with a search for lower electronic states, extrapolated to no smearing. In those the program solves a few k-points and interpolates to the rest, which isn't its default, and the search's trials take a coarser mesh. The other cells' meshes are about as dense. The other methods are such single points on r²SCAN's lowest structures, scaled to their own volume of WSi2: PBEsol (360 eV, lengths × 0.9988) and RPBE (360 eV, lengths × 1.011). Neighbours are an element's atoms up to 1.25 times as far as its nearest. A segregation energy is a form's energy less that of the guest's lowest form in the perfect crystal, so a negative one means that the boundary binds it. The perfect crystal's lowest form was also relaxed in r²SCAN in a cell of 432 sites. That changes its lowest energy by -0.08 eV in r²SCAN, -0.04 eV in PBEsol and -0.03 eV in RPBE, and the segregation energies count from there. Whether the guest would dissolve or precipitate isn't tested.", "known_errors": "In our tests on 6 cases in conducting compounds, twice the area moved the lowest segregation energy by 0.03 eV on average (3% of the mean size, and at most 0.05 eV), and the change in the work of separation by 0.02 eV on average (2% of the mean size, and at most 0.03 eV). Harder searches on other potentials found a form over 0.05 eV lower, in the bulk or at the boundary, in 1 of 20 random cases, and on the faces in 1 of 20. The wider cells were of NiAl, RuAl and TiN, the searches were in those, ZrN and TaN, and neither had a silicide or an antisite. In MoSi2 and WSi2 a defect's energy can converge slowly with the cell's size. So a weak binding's sign may differ at a lower coverage. ", "lab_check": "Too few measurements could be compared to pass or fail our segregation energies in conducting compounds. Against the only one, a loosely measured free energy in NiAl, r²SCAN bound the guest too strongly, by 438% of the measured size.", "clean_boundary": {"method": "r²SCAN", "crystal": "C11b", "disorientation_deg": 42.16, "energy_J_m2": 1.596, "excess_volume_A": 0.22, "work_of_separation_J_m2": 3.33, "roomiest_hole_radius_A": 2.23, "roomiest_hole_radius_in_the_bulk_A": 1.74, "repeat_in_coincidence_cells": 1, "found_by": "A search of 1,173 trials on interatomic potentials, ranked by the learned PET-MAD, varied the grains' slide, the boundary's number of atoms and its repeat, at the crystal's composition. r²SCAN relaxed the lowest candidates, and this is the lowest of those that ended soundly, or the simplest that ties with it."}, "in_the_perfect_crystal": [{"form": "in place of W", "r²SCAN": {"site_without_the_guest": {"neighbours": "10 Si at a mean 2.61 Å and 4 W at a mean 3.21 Å", "Voronoi_volume_A3": 13.4}, "guest_to_neighbours_A": {"Si": [2.62, 2.62, 2.62, 2.62, 2.62, 2.62, 2.62, 2.62, 2.62, 2.62], "W": [3.2, 3.2, 3.2, 3.2]}, "guest_Voronoi_volume_A3": 13.5, "largest_move_of_the_host_A": 0.01, "guest_Bader_charge_e": -0.66}}], "at_the_boundary": [{"form": "in place of W, 1.6 Å from the plane", "such_places_per_nm2": 7.02, "r²SCAN": {"site_without_the_guest": {"neighbours": "9 Si at a mean 2.59 Å and 4 W at a mean 3.21 Å", "Voronoi_volume_A3": 14.1}, "guest_to_neighbours_A": {"Si": [2.48, 2.48, 2.53, 2.55, 2.57, 2.58, 2.6, 2.66, 2.68], "W": [3.07, 3.08, 3.22, 3.64]}, "guest_Voronoi_volume_A3": 13.7, "largest_move_of_the_host_A": 0.13, "guest_Bader_charge_e": -0.75, "segregation_energy_eV": -0.74}}, {"form": "in place of W, 3.0 Å from the plane (the tightest site)", "such_places_per_nm2": 7.02, "r²SCAN": {"site_without_the_guest": {"neighbours": "9 Si at a mean 2.59 Å and 4 W at a mean 3.22 Å", "Voronoi_volume_A3": 13.8}, "guest_to_neighbours_A": {"Si": [2.49, 2.54, 2.59, 2.59, 2.61, 2.61, 2.61, 2.63, 2.64], "W": [3.13, 3.14, 3.22, 3.28]}, "guest_Voronoi_volume_A3": 13.9, "largest_move_of_the_host_A": 0.13, "guest_Bader_charge_e": -0.69, "segregation_energy_eV": -0.43}}, {"form": "in place of W, on the plane (the roomiest site)", "such_places_per_nm2": 3.51, "r²SCAN": {"site_without_the_guest": {"neighbours": "10 Si at a mean 2.65 Å and 4 W at a mean 3.30 Å", "Voronoi_volume_A3": 14.5}, "guest_to_neighbours_A": {"Si": [2.41, 2.42, 2.63, 2.63, 2.73, 2.73, 2.73, 2.75, 2.75, 2.88], "W": [3.26, 3.26, 3.33, 3.33]}, "guest_Voronoi_volume_A3": 14.6, "largest_move_of_the_host_A": 0.07, "guest_Bader_charge_e": -0.62, "segregation_energy_eV": -0.36}}], "lowest_form": {"segregation_energy_eV": {"r²SCAN": -0.74, "PBEsol": -0.72, "RPBE": -0.7}, "agreement": "The methods agree on the sign. In r²SCAN, PBEsol and RPBE the boundary binds the guest. They span 0.04 eV, or 5% of the largest."}, "cohesion": {"method": "The cell is parted at the weakest cut that was found for the clean boundary (others may be as weak) by 13 Å of vacuum, with a dipole correction, and relaxed. The change in the work of separation is the guest's energy on the faces less that in its lowest form at the boundary (Rice and Wang's measure), so a positive one strengthens it and a negative one embrittles it. This is ideal brittle parting, with no plasticity, and it matters only as far as the guest gathers there. r²SCAN relaxed 1 of the potential's forms on the faces.", "lab_check": "Too few measurements could be compared to pass or fail our changes to cohesion in conducting compounds. r²SCAN had the right sign for 0 of 2 guests that mechanical tests find to strengthen NiAl's boundaries, or for 2 of 2 with the guest left where the cut finds it. No other compound was checked.", "with_the_guest_in_its_lowest_form_on_or_just_under_either_face": {"form": "in place of W, 0.7 Å beneath the outermost plane of a face that ends in Si, though open to the vacuum", "r²SCAN": {"site_without_the_guest": {"neighbours": "7 Si at a mean 2.55 Å and 2 W at a mean 3.13 Å"}, "guest_to_neighbours_A": {"Si": [2.38, 2.41, 2.47, 2.49, 2.52, 2.53, 2.62], "W": [2.96, 3.16]}, "largest_move_of_the_host_A": 0.12, "guest_Bader_charge_e": -0.92, "change_in_work_function_eV": -0.05, "segregation_energy_eV": -1.92}, "change_in_work_of_separation_eV_per_guest": {"r²SCAN": -1.18, "PBEsol": -1.14, "RPBE": -1.05}, "at_this_coverage": {"r²SCAN": {"J_m2": -0.22, "percent_of_the_clean_work": -6.6}}, "agreement": "The methods agree on the sign. In r²SCAN, PBEsol and RPBE it lowers the work of separation of the boundary. They span 0.13 eV, or 11% of the largest."}, "with_the_guest_left_where_that_cut_finds_it": "the same form"}, "structure": {"about": "The lowest form at the boundary, relaxed in r²SCAN, in Å, from the guest outwards. The boundary is normal to z.", "cell": [[9.336, 3.967, 0.0], [-2.873, 7.935, 0.0], [0.0, 0.0, 25.862]], "atoms": "Ru 0.00 0.00 0.00; Si 0.65 -1.61 -1.76; Si 0.63 0.93 -2.21; Si -1.13 1.62 1.58; Si 2.06 1.42 0.48; Si -0.08 -2.53 0.47; Si 1.70 -0.97 1.67; Si -2.24 -1.30 -0.27; Si -0.11 2.64 -0.33; Si -2.29 1.19 -0.70; W 2.78 -0.20 -1.27; W -1.53 -0.45 -2.64; W -0.17 0.03 3.22; W -3.19 0.27 1.73; Si 2.00 1.43 2.88; Si -0.17 -2.53 2.86; Si 2.73 -2.75 -0.76; Si -1.55 -3.02 -2.16; Si 2.79 2.37 -1.73; Si -1.54 2.09 -3.14; Si -3.28 -2.23 1.68; W 1.32 -0.72 -4.08; W 0.63 -4.16 -1.27; W 0.61 3.50 -2.64; W 4.10 0.23 1.69; W 2.02 3.99 0.12; Si -0.18 2.62 3.64; W -2.27 -3.92 0.13; Si -2.33 -1.32 3.67; W -0.92 4.17 1.65; W -4.41 -0.20 -1.27; Si -3.34 2.97 1.79; Si 3.91 -2.27 1.69; Si -2.35 1.22 4.11; Si 3.48 0.67 -3.58; Si 1.32 -3.30 -3.59; Si 3.49 -1.87 -3.15; Si -0.83 -2.12 -4.54; Si 1.33 1.85 -4.55; Si 4.91 -1.33 -0.29; Si -0.83 0.42 -5.01; Si 4.89 1.21 -0.75; Si 3.82 2.97 1.72; Si -3.70 0.67 -3.57; Si -3.69 -1.86 -3.14; Si -4.39 2.38 -1.72; Si -5.13 1.43 0.48; Si 0.59 -1.59 5.09; W 2.72 -0.19 4.63; W 1.98 4.01 3.27; W -2.35 -3.92 3.26; Si 0.56 0.94 5.53; Si 2.68 -2.76 4.12; Si 2.76 4.91 -2.17; Si -5.19 1.43 2.91; W -1.58 -0.45 6.01; W 0.57 -4.16 4.61; Si 4.86 -1.33 3.68; Si 2.73 2.37 5.11; W 3.48 3.25 -4.08; W -0.83 -4.69 -4.08; W -0.83 2.99 -5.47; W -2.98 -0.98 -5.47; W -3.69 -4.42 -2.64; W -4.46 -0.19 4.65; Si 4.83 1.22 4.13; Si -1.60 -3.02 5.54; Si 2.03 0.16 -6.41; Si 2.05 -2.38 -5.98; Si 1.32 4.38 -5.01; Si -2.99 -3.55 -5.00; Si -2.98 1.59 -5.97; W 4.20 -0.98 -5.47; W 0.56 3.51 6.02; W -0.12 -1.25 -6.90; Si -1.58 2.11 6.51; Si -4.45 2.38 5.11; Si -0.12 -3.80 -6.40; Si 4.20 1.59 -5.98; Si -0.12 1.32 -7.38; W 1.28 -0.72 7.44; Si 3.44 -1.87 6.52; Si -5.85 1.85 -4.54; W 2.03 2.72 -6.90; Si -3.74 -1.86 6.52; Si 3.43 0.68 6.95; Si 1.28 -3.29 6.94; Si 2.71 4.91 5.55; Si -3.75 0.68 6.95; Si -2.30 -0.11 -7.82; Si -2.27 -2.64 -7.38; Si -5.15 0.17 -6.40; Si 1.29 1.85 7.91; Si -0.86 -2.12 7.91; W -3.75 -4.42 6.03; Si -0.87 0.42 8.37; Si -0.15 3.86 -7.82; W 3.44 3.25 7.45; W -0.87 -4.68 7.45; W 2.74 -1.50 -8.29; W -2.29 2.46 -8.29; W -2.28 -5.22 -6.90; Si 4.88 -0.11 -7.82; Si 0.60 -0.37 -9.26; Si 0.63 -2.91 -8.80; Si 2.78 1.06 -8.80; Si 2.04 5.29 -7.38; W -0.86 2.99 8.84; W -3.01 -0.98 8.84; W -4.44 -1.50 -8.29; Si 1.28 4.39 8.37; Si -3.02 -3.55 8.38; W 4.17 -0.98 8.85; Si 2.02 -2.38 9.34; Si -4.40 1.06 -8.80; Si -3.01 1.59 9.34; W 0.60 2.23 -9.68; W -1.55 -1.74 -9.68; Si 2.01 0.17 9.77; Si -5.89 1.85 7.92; Si -1.58 0.84 -10.03; Si 2.76 3.60 -9.26; Si -1.55 -4.34 -9.26; W -0.14 -1.25 10.27; Si 4.17 1.59 9.34; Si -0.15 -3.80 9.77; W 2.01 2.72 10.27; Si -0.13 1.32 10.75; Si -5.17 0.17 9.77; Si 0.57 4.81 -10.03; Si -3.74 -3.13 -10.03; Si -2.29 -2.64 10.75; W 5.63 -1.74 -9.68; Si 1.56 0.56 -11.25; Si -2.31 -0.11 11.19; W 1.39 -1.93 -11.25; W -2.29 -5.21 10.27; Si -0.59 -3.40 -11.25; Si -3.39 -0.71 -11.25; Si -1.23 3.26 -11.25; Si -0.16 3.86 11.19; Si 3.80 -0.71 -11.25; W 3.54 2.03 -11.25; W -3.64 2.03 -11.25; W 2.72 -1.51 11.65; W -2.30 2.46 11.65; Si 2.02 5.29 10.75; Si 4.87 -0.11 11.19; Si 2.77 1.06 12.16; Si 0.62 -2.91 12.16; W -4.46 -1.50 11.65; Si -1.58 0.84 -12.46; Si 0.60 -0.37 12.62; Si 3.72 4.53 -11.25; Si -4.41 1.06 12.16; W 0.60 2.23 -12.82; W -1.55 -1.74 -12.82; Si 0.57 4.81 -12.46; Si -3.74 -3.13 -12.46; Si 2.76 3.60 12.62; Si -1.55 -4.34 12.62; W 5.63 -1.74 -12.82"}, "run_times": ["relaxations with the learned potential PET-MAD, which propose the guest's sites, 3 runs (81 to 162 atoms): 74 to 418 s each on 16 vCPUs (AMD EPYC, Intel Xeon).", "r²SCAN relaxation, 13 runs (81 to 162 atoms): 44 to 387 s each on 8 vCPUs (AMD EPYC, Intel Xeon).", "r²SCAN single point, with a search for lower electronic states, in the DFT code, 4 runs (81 atoms): 234 to 1,180 s each on 8 vCPUs (AMD EPYC, Intel Xeon).", "PBEsol stresses of the perfect crystal, for its lattice, in the DFT code (3 atoms): 22 s on 16 vCPUs (AMD EPYC).", "PBEsol single point, with a search for lower electronic states, in the DFT code, 4 runs (81 atoms): 102 to 267 s each on 8 vCPUs (AMD EPYC, Intel Xeon).", "RPBE stresses of the perfect crystal, for its lattice, in the DFT code (3 atoms): 25 s on 16 vCPUs (AMD EPYC).", "RPBE single point, with a search for lower electronic states, in the DFT code, 4 runs (81 atoms): 116 to 397 s each on 8 vCPUs (AMD EPYC, Intel Xeon, Intel Xeon Platinum 8259CL).", "r²SCAN single point, with a search for lower electronic states, in the DFT code, 5 runs (162 atoms): 477 to 2,394 s each on 16 vCPUs (AMD EPYC, AMD EPYC 9755, Intel Xeon).", "PBEsol single point, with a search for lower electronic states, in the DFT code, 4 runs (162 atoms): 234 to 365 s each on 16 vCPUs (AMD EPYC, Intel Xeon).", "RPBE single point, with a search for lower electronic states, in the DFT code, 4 runs (162 atoms): 312 to 658 s each on 16 vCPUs (AMD EPYC, Intel Xeon).", "r²SCAN single point, with a search for lower electronic states, in the DFT code, 3 runs (162 to 432 atoms): 50 to 113 s each on one H100.", "r²SCAN relaxation (432 atoms): 25 s on one H100.", "PBEsol single point, with a search for lower electronic states, in the DFT code, 2 runs (432 atoms): 31 to 33 s each on one H100.", "RPBE single point, with a search for lower electronic states, in the DFT code, 2 runs (432 atoms): 33 to 37 s each on one H100."]}